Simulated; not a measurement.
{"formula": "VRh3Pt2", "space_group": "Cmmm", "property": "magnetic ground state among collinear orders", "method": {"name": "r²SCAN", "program": "dft", "known_error": "On metals of V to Ni other than oxides and halides in our tests, it told rightly whether a magnet has a net moment or is an antiferromagnet in 82 of 96, made strong magnets' net moments 14% too large on average, and gave moments to 13 of 22 that have no magnetic order. Its competing phases and elements may have used any of our builds. Put on one zero, their energies agreed within 0.13 meV per atom in nine of ten, but about one magnetic run in fifty ended in another state."}, "notes": ["The values leave out spin–orbit coupling."], "structure": {"cell": {"a": 3.865, "b": 11.582, "c": 7.568}, "sites": [["V", "4i", 0, 0.1582, 0], ["Rh", "4k", 0, 0, 0.2424], ["Rh", "8n", 0, 0.3283, 0.2287], ["Pt", "2b", 0.5, 0, 0], ["Pt", "2c", 0.5, 0, 0.5], ["Pt", "4j", 0, 0.1692, 0.5]], "relaxed_in": "r²SCAN", "starting_structure": "a calculated one from the Alexandria database"}, "values": {"magnetic_order": "none", "kind_of_order_is_decided_in_this_method": true, "net_moment_μB_per_formula_unit": 0.0}, "ground_state": {"method": "r²SCAN", "program": "dft", "energy_above_hull_meV_per_atom": 61}, "notes_on_the_results": {"notes": ["No lower state came from starting with parallel or opposed spins."]}}